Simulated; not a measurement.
{"formula": "HoB2", "space_group": "P6/mmm", "property": "optical response and colour of a metal", "method": {"name": "r²SCAN", "program": "our DFT code", "known_error": "In our tests on 21 metals, its reflectance near 633 nm missed the measured one by 4 percentage points in the median, but by 19 to 28 in copper, TiN and AuAl₂, and in an earlier test by 38 in VN."}, "notes": ["The spectrum is that of independent particles, without local fields or spin–orbit coupling. The free electrons' damping isn't calculated, but taken as 0.1 eV. The transitions between bands are smeared by 0.1 eV, and their lifetimes, which would smooth peaks and dips, are left out.", "A reflectance is a flat surface's at normal incidence, and the colour is that of its mirror reflection in daylight. They and ε are means over polarisations. The film is free-standing and has that mean ε, and the sunlight is AM1.5G. The sphere is far smaller than the wavelength, and a value for a range is a mean over photon energy. The dip is the lowest clear local minimum from 390 to 750 nm, and its place is only rough.", "The 4f electrons of Ho are held in the core, so every transition from or to them is missing.", "The lowest plasmon is taken as the first energy at which ε₁ rises through zero with an ε₂ under 2, or under 5 if that zero is sharp. The strongest peak of energy loss can lie far higher.", "The remaining notes are on the crystal's structure and ground state.", "Ho is calculated as trivalent, with its 4f electrons held in the core, so their moment and levels are left out. Its PAW file is pslibrary's, regenerated with an added f projector that was set by agreement with VASP."], "values": {"unscreened_plasma_energy_of_free_electrons_eV": 5.43, "least_unscreened_plasma_energy_over_polarisations_eV": 5.07, "polarisation_of_plasmon_and_onset": "none, as they are those of the mean ε", "lowest_plasmon_eV": 1.35, "interband_onset_eV": null, "width_of_clear_window_above_plasmon_eV": 0.0, "reflectance_percent": {"450 nm": 29, "550 nm": 34, "633 nm": 36, "650 nm": 36}, "permittivity_at_633_nm": {"ε1": 3.6, "ε2": 8.1}, "dip_in_reflectance": {"wavelength_nm": 410, "reflectance_percent": 27}, "interband_ε2": {"0.5 eV": 0.0, "0.75 eV": 0.05, "1 eV": 0.49, "1.25 eV": 1.3, "1.5 eV": 5.6, "2 eV": 7.6, "3 eV": 6.0, "5 eV": 8.6}, "colour_CIELAB": {"L*": 65, "a*": 0, "b*": 7, "C*": 7}, "sunlight_absorbed_by_an_opaque_piece_percent": 53, "daylight_through_a_10_nm_film_percent": 49, "width_of_hyperbolic_range_eV": 0.0, "absorption_of_a_small_sphere_in_water_um2_per_um3": {"400 to 700 nm": 17, "700 to 1350 nm": 15}, "mean_interband_ε2_from_800_to_2500_nm": 1.3}, "structure": {"cell": {"a": 3.278, "c": 3.828}, "sites": [["Ho", "1a", 0, 0, 0], ["B", "2d", "1/3", "2/3", 0.5]], "relaxed_in": "r²SCAN", "starting_structure": "a measured one from the Crystallography Open Database"}, "ground_state": {"method": "r²SCAN", "program": "our DFT code", "energy_above_hull_meV_per_atom": 0, "magnetic_order_without_4f_moments": "none"}, "notes_on_the_results": {"notes": ["The free electrons' plasma energy is 5.43 eV (5.6 across c and 5.1 along c). With the transitions between bands, the lowest plasmon lies at 1.35 eV, where the mean ε₁ rises through zero and ε₂, with the free electrons' part, is 3.7. With such a loss a zero counts only if its width is under a fifth of its energy, and this one's width is 0.23 eV, which depends on the assumed damping. By axis, the lowest plasmons are: 1.34 eV across c and 1.39 eV along c.", "Up to 8 eV, the mean ε₂ of the transitions between bands has local peaks of 7.7 at 2.0 eV, 12 at 3.6 eV and 8.6 at 5.0 eV. It is already over 1 at 0.3 eV, the lowest energy that is looked at, so no onset is given. But it falls under 1 higher up. Counting only energies below 5 eV, it stays there longest from 0.31 eV, and that stretch ends at 1.18 eV. It is over 1 at the plasmon, so no clear window, in which it would stay under 1, opens there.", "At 633 nm, depending on the polarisation, it reflects 39% across c and 29% along c, a contrast of 10 points.", "Between 0.5 and 5 eV, a small sphere of it in water absorbs with its most prominent peak at 1.26 eV, where its cross-section for each volume is 58 μm² per μm³ and ε is −3.4 + 1.4i. The sphere's plasmon needs ε₁ near −3.5 and a small ε₂.", "From 3.67 eV to 4.28 eV, ε₁ is negative for one polarisation and positive for another. But to count as hyperbolic it has to be larger in size than ε₂ in both, and no such range is 0.05 eV wide. Within that stretch it comes nearest at 3.84 eV, where ε is 5.0 + 6.3i across c and −3.7 + 12i along c."]}, "run_times": {"this_property": ["Our DFT code, r²SCAN single point with independent-particle optics (3 atoms, 1,859 k-points, 18 empty bands): 58 s on 4 vCPUs (AMD EPYC)."]}}